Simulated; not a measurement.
{"material": "amorphous SiO₂/largely crystalline HfO₂ with an oxide layer of 75% V and 25% Sr", "family": "dipole layers between amorphous silica and largely crystalline hafnia", "design": {"dopant": "V", "codopant": "Sr", "share": 25}, "added_cations_1e14_per_cm2": {"Sr": 1.81, "V": 5.44}, "method": "Learned potentials made this structure. NEP89 quenched the two films, and PET-MAD relaxed them, and then, with every mass set to 25 u, melted the middle of the stack at 5000 K, held it at 3200 K for 4.5 ps, cooled it to 1400 K in 9 ps and then to 100 K, and relaxed it. r²SCAN at 500 eV (PAW, Γ point, dipole correction) then relaxed it for up to 12 steps, towards 0.12 eV/Å. Atoms tagged 0 stayed where the potentials put them, and those tagged 2 moved as one body. The undoped stacks' and crystalline oxides' values were calculated beforehand in the DFT code, with the same PAW files. A threshold shift is the vacuum step of a blank, which is the same stack with a layer of HfO₂, less this stack's.", "check_against_measurements": "This method missed its check: for six elements, differences between mean shifts were 0.32 V off, where 0.25 was allowed and predicting no change gives 0.44. That supports a large change's direction, and not its size. The other quantities are unchecked. Measured with Sr alone, in other stacks: the most negative of five caps of unknown dose (Kirsch et al., Applied Physics Letters, 2008), whose shifts were 0.25 to 0.6 V in size (Sivasubramani et al., VLSI Symposium 2007). No measured shift was compared for V.", "limits": "There is no silicon channel, gate metal or fixed charge, and the layer was put at the interface by hand. The potentials have no explicit long-range electrostatics. PET-MAD's energies favour large dipoles more than r²SCAN's do, so it probably exaggerates differences between layers. The slab's free faces can set its gap. The melt's height is fixed by an assumed volume for each oxide, which the added thickness mostly repeats.", "note": "This is one small glass. Its step scatters from glass to glass by 0.6 to 1.2 V, depending on the layer, so only the mean of many is a prediction. A state's shares are as the DFT code divides it among the atoms, and another division would give other shares.", "zero_of_the_shifts": "The blank only adds HfO₂ to HfO₂, which should shift nothing, yet its vacuum step lies 0.26 ± 0.05 V from that of the stack with no layer, for an unknown cause. So the zero of these shifts is unsure by about that much, and those from the blank were mostly more negative than the measured ones.", "threshold_shift_of_all_cells_V": {"mean": -0.378, "standard_error": 0.071, "cells": 126, "mean_from_the_stack_with_no_layer": -0.111}, "r2SCAN": {"vacuum_step_hafnia_less_silica_eV": -1.417, "slab_gap_eV": 2.537, "highest_filled_state_shares": {"O": 0.95, "Si": 0.0, "Hf": 0.04, "V": 0.0, "Sr": 0.0}, "lowest_empty_state_shares": {"O": 0.26, "Si": 0.0, "Hf": 0.02, "V": 0.72, "Sr": 0.0}, "threshold_shift_V": 0.187, "largest_force_left_eV_per_angstrom": 1.06, "dopants": {"Sr": {"effective_coordination_number": 4.93, "oxygen_bond_angstrom": 2.558, "share_of_its_oxygens_on_Si": 0.0, "share_of_its_oxygens_on_Hf": 0.5}, "V": {"effective_coordination_number": 3.67, "oxygen_bond_angstrom": 1.725, "share_of_its_oxygens_on_Si": 0.1, "share_of_its_oxygens_on_Hf": 0.4}}, "Si_O_Si_bridges": 47, "oxygens_on_one_Si": 2, "O_O_bonds": 0}, "structure_from_the_learned_potentials": {"cell_angstrom": [10.5, 10.5, 30.0], "elements": "O Si O O Si Si O O O O O Si O Si O Si O O Si O O O O Si Si O Si O Si O Si O O O Si Si O O Si O O O Si O Si O Si Si Si O O O Si Si O O O Si O O O O O O O Si O O O O O O O O O Hf Hf O O O O O O O O Hf O O O O O O O Hf O O O O O O Hf Hf O O O O Hf O Hf Hf O O O Hf Hf O O O O Hf O O O Hf O Hf O O O Hf Hf Hf O Hf O Hf O Hf Hf Hf Hf O O Hf O O O O O V O Sr O O O O V O V Sr O V O O V V O O O", "tags": "1000001100100110001011011011110010101011100100010011000011100010000010102122111222221221122212122111122111111221111212211121222222222211112211111111111111111111111111111", "positions_angstrom": [[8.459, 9.369, 9.747], [5.124, 1.172, 6.342], [5.323, 3.706, 8.68], [8.865, 1.651, 6.045], [7.66, 2.62, 6.564], [10.136, 1.412, 7.015], [8.002, 1.305, 12.435], [3.894, 0.543, 10.437], [8.237, 4.099, 6.311], [4.528, 6.225, 8.686], [9.608, 8.378, 12.595], [8.641, 9.618, 8.172], [7.549, 8.554, 5.32], [3.88, 1.226, 11.926], [3.576, 2.8, 11.823], [0.167, 6.698, 8.706], [8.772, 8.165, 7.47], [3.753, 8.69, 9.147], [2.923, 10.03, 9.597], [9.89, 0.076, 7.893], [9.995, 4.179, 10.308], [5.325, 1.07, 12.626], [0.75, 8.021, 7.91], [9.468, 7.083, 11.606], [1.482, 10.106, 12.353], [2.434, 0.303, 8.206], [7.334, 8.596, 10.628], [7.906, 7.218, 11.243], [2.462, 3.6, 11.003], [3.267, 4.572, 10.05], [5.025, 7.752, 8.73], [9.002, 6.321, 5.501], [6.374, 1.683, 10.348], [10.246, 2.674, 8.044], [9.538, 1.564, 12.032], [6.013, 2.256, 8.877], [0.081, 0.441, 12.524], [3.163, 4.462, 7.282], [10.467, 2.766, 9.636], [1.511, 4.455, 11.995], [6.764, 9.711, 11.627], [3.552, 1.296, 5.962], [1.809, 5.321, 6.98], [2.704, 0.58, 12.789], [9.44, 5.14, 6.53], [1.423, 5.681, 8.533], [2.34, 0.419, 6.596], [10.397, 4.36, 11.892], [8.935, 7.883, 5.861], [7.305, 10.165, 7.447], [1.758, 9.693, 10.754], [9.912, 3.024, 12.663], [4.047, 4.688, 8.674], [1.264, 8.144, 6.361], [5.156, 1.198, 7.98], [0.493, 4.634, 6.26], [6.151, 8.013, 9.774], [6.638, 0.833, 11.724], [9.624, 1.618, 10.404], [9.471, 5.82, 8.007], [0.996, 1.225, 6.19], [10.416, 8.448, 5.457], [9.746, 5.723, 12.444], [2.024, 6.709, 6.114], [6.22, 2.295, 5.852], [6.49, 9.203, 6.399], [7.465, 2.416, 8.168], [5.609, 8.139, 7.254], [10.357, 7.1, 10.245], [2.268, 9.375, 6.073], [1.534, 2.601, 10.088], [5.518, 10.246, 5.664], [4.434, 4.996, 24.63], [3.01, 4.969, 20.773], [6.919, 10.244, 22.862], [8.394, 3.245, 24.249], [9.345, 6.742, 20.546], [5.523, 8.472, 20.963], [8.044, 10.258, 19.088], [1.669, 3.242, 22.863], [4.437, 8.494, 24.626], [6.916, 3.246, 22.867], [9.641, 3.253, 22.662], [4.437, 1.495, 24.627], [2.77, 6.682, 18.917], [5.804, 4.996, 23.157], [4.394, 10.247, 22.67], [1.529, 4.763, 17.154], [8.021, 3.234, 19.021], [1.669, 6.742, 22.866], [1.994, 1.49, 24.677], [9.689, 1.497, 24.615], [5.51, 3.159, 19.085], [0.556, 4.992, 23.148], [4.338, 1.537, 17.072], [7.248, 8.496, 24.678], [1.994, 4.989, 24.678], [8.283, 1.501, 20.856], [3.009, 8.57, 20.564], [5.528, 1.503, 21.037], [1.441, 1.472, 19.235], [0.559, 8.491, 23.146], [4.39, 6.747, 22.671], [5.541, 4.977, 20.96], [8.228, 8.443, 20.749], [0.293, 1.464, 20.99], [6.881, 1.478, 19.359], [0.34, 3.271, 19.176], [6.824, 8.53, 19.247], [0.559, 1.491, 23.146], [7.25, 1.494, 24.677], [5.548, 10.283, 19.105], [4.347, 8.784, 17.271], [9.424, 10.227, 20.563], [4.194, 3.231, 20.58], [1.994, 8.493, 24.677], [0.208, 6.698, 18.998], [6.918, 6.744, 22.867], [1.672, 10.242, 22.86], [1.506, 5.053, 19.384], [7.115, 8.914, 17.123], [5.503, 6.703, 18.996], [9.687, 4.997, 24.623], [9.372, 3.25, 20.565], [9.689, 8.493, 24.618], [8.395, 6.743, 24.25], [4.389, 3.25, 22.672], [9.642, 6.746, 22.661], [7.247, 4.994, 24.68], [3.14, 3.241, 24.256], [8.395, 10.243, 24.247], [5.806, 1.494, 23.155], [9.645, 10.245, 22.661], [3.141, 10.241, 24.253], [0.288, 8.455, 20.922], [6.794, 4.923, 19.244], [2.86, 3.368, 18.85], [4.15, 6.762, 20.511], [3.141, 6.741, 24.256], [5.807, 8.495, 23.155], [4.168, 10.263, 20.525], [8.246, 5.02, 20.753], [0.276, 5.063, 21.024], [1.516, 8.469, 19.12], [0.334, 10.259, 19.069], [2.989, 1.497, 20.592], [3.953, 3.888, 16.279], [5.455, 10.294, 15.608], [1.269, 8.35, 17.085], [6.963, 10.336, 16.201], [8.021, 6.708, 18.821], [4.296, 6.378, 16.82], [6.389, 4.506, 17.131], [2.701, 7.339, 15.174], [10.262, 8.314, 15.227], [8.11, 10.08, 14.822], [8.911, 8.595, 14.235], [2.815, 10.341, 18.623], [5.659, 2.958, 16.595], [9.514, 6.676, 16.845], [1.542, 8.987, 13.52], [2.514, 3.37, 17.123], [6.908, 1.408, 17.147], [2.634, 10.116, 15.746], [1.709, 8.603, 15.341], [3.805, 10.322, 17.008], [1.578, 1.971, 17.078], [7.982, 7.346, 14.649], [6.066, 2.826, 15.09]]}, "structure_after_r2SCAN": {"cell_angstrom": [10.5, 10.5, 30.0], "elements": "O Si O O Si Si O O O O O Si O Si O Si O O Si O O O O Si Si O Si O Si O Si O O O Si Si O O Si O O O Si O Si O Si Si Si O O O Si Si O O O Si O O O O O O O Si O O O O O O O O O Hf Hf O O O O O O O O Hf O O O O O O O Hf O O O O O O Hf Hf O O O O Hf O Hf Hf O O O Hf Hf O O O O Hf O O O Hf O Hf O O O Hf Hf Hf O Hf O Hf O Hf Hf Hf Hf O O Hf O O O O O V O Sr O O O O V O V Sr O V O O V V O O O", "tags": "1000001100100110001011011011110010101011100100010011000011100010000010102122111222221221122212122111122111111221111212211121222222222211112211111111111111111111111111111", "positions_angstrom": [[8.432, 9.374, 9.746], [5.124, 1.172, 6.342], [5.323, 3.706, 8.68], [8.865, 1.651, 6.045], [7.66, 2.62, 6.564], [10.136, 1.412, 7.015], [8.012, 1.104, 12.375], [3.896, 0.599, 10.42], [8.237, 4.099, 6.311], [4.528, 6.225, 8.686], [10.251, 7.996, 12.65], [8.641, 9.618, 8.172], [7.549, 8.554, 5.32], [3.859, 1.323, 11.889], [3.621, 2.908, 11.78], [0.167, 6.698, 8.706], [8.772, 8.165, 7.47], [3.753, 8.69, 9.147], [2.953, 10.051, 9.588], [9.89, 0.076, 7.893], [9.929, 4.063, 10.285], [5.285, 1.13, 12.618], [0.75, 8.021, 7.91], [9.511, 6.982, 11.644], [1.553, 10.112, 12.308], [2.434, 0.303, 8.206], [7.294, 8.614, 10.623], [7.993, 7.482, 11.524], [2.436, 3.629, 10.982], [3.214, 4.609, 10.02], [5.025, 7.752, 8.73], [9.002, 6.321, 5.501], [6.368, 1.737, 10.361], [10.246, 2.674, 8.044], [9.547, 1.391, 11.99], [6.013, 2.256, 8.877], [0.059, 0.238, 12.458], [3.163, 4.462, 7.282], [10.473, 2.685, 9.628], [1.425, 4.431, 11.966], [6.512, 9.73, 11.449], [3.552, 1.296, 5.962], [1.809, 5.321, 6.98], [2.579, 0.807, 12.682], [9.44, 5.14, 6.53], [1.423, 5.681, 8.533], [2.34, 0.419, 6.596], [10.309, 4.219, 11.861], [8.935, 7.883, 5.861], [7.305, 10.165, 7.447], [1.818, 9.672, 10.733], [9.932, 2.847, 12.643], [4.047, 4.688, 8.674], [1.264, 8.144, 6.361], [5.156, 1.198, 7.98], [0.493, 4.634, 6.26], [6.23, 7.823, 9.756], [6.577, 0.821, 11.701], [9.666, 1.497, 10.367], [9.471, 5.82, 8.007], [0.996, 1.225, 6.19], [10.416, 8.448, 5.457], [9.535, 5.523, 12.368], [2.024, 6.709, 6.114], [6.22, 2.295, 5.852], [6.49, 9.203, 6.399], [7.465, 2.416, 8.168], [5.609, 8.139, 7.254], [10.282, 7.018, 10.225], [2.268, 9.375, 6.073], [1.544, 2.581, 10.085], [5.518, 10.246, 5.664], [5.521, 4.861, 24.247], [4.102, 4.851, 20.382], [8.006, 10.11, 22.479], [9.481, 3.11, 23.866], [10.459, 6.6, 20.146], [6.61, 8.309, 20.593], [9.165, 10.14, 18.667], [2.756, 3.107, 22.48], [5.523, 8.359, 24.244], [8.003, 3.111, 22.484], [10.728, 3.119, 22.279], [5.524, 1.36, 24.244], [3.868, 6.571, 18.522], [6.891, 4.861, 22.774], [5.481, 10.112, 22.287], [2.646, 4.568, 16.743], [9.146, 3.111, 18.674], [2.756, 6.607, 22.483], [3.081, 1.355, 24.294], [10.776, 1.362, 24.232], [6.602, 3.04, 18.664], [1.642, 4.857, 22.766], [5.469, 1.411, 16.53], [8.335, 8.361, 24.295], [3.08, 4.855, 24.296], [9.383, 1.356, 20.483], [4.103, 8.456, 20.171], [6.619, 1.411, 20.656], [2.553, 1.357, 18.854], [1.645, 8.356, 22.763], [5.477, 6.612, 22.288], [6.626, 4.842, 20.589], [9.347, 8.321, 20.364], [1.388, 1.365, 20.605], [7.984, 1.35, 18.997], [1.435, 3.153, 18.764], [7.92, 8.389, 18.904], [1.646, 1.356, 22.762], [8.336, 1.359, 24.294], [6.671, 10.152, 18.799], [5.448, 8.862, 16.724], [10.52, 10.103, 20.17], [5.296, 3.11, 20.195], [3.081, 8.358, 24.294], [1.3, 6.534, 18.552], [8.005, 6.61, 22.484], [2.758, 10.108, 22.477], [2.614, 4.933, 18.979], [7.97, 8.718, 16.86], [6.581, 6.563, 18.599], [10.774, 4.862, 24.24], [10.492, 3.108, 20.194], [10.776, 8.358, 24.235], [9.482, 6.608, 23.867], [5.476, 3.115, 22.289], [10.728, 6.611, 22.278], [8.334, 4.86, 24.297], [4.226, 3.106, 23.873], [9.482, 10.108, 23.864], [6.893, 1.359, 22.772], [10.732, 10.111, 22.278], [4.228, 10.106, 23.87], [1.383, 8.289, 20.541], [7.9, 4.796, 18.928], [3.978, 3.239, 18.478], [5.238, 6.639, 20.124], [4.228, 6.606, 23.873], [6.894, 8.36, 22.772], [5.255, 10.157, 20.153], [9.344, 4.881, 20.418], [1.386, 4.934, 20.621], [2.589, 8.308, 18.778], [1.457, 10.138, 18.727], [4.078, 1.391, 20.229], [5.219, 3.87, 16.071], [6.861, 10.193, 14.986], [2.503, 8.462, 16.767], [8.131, 10.168, 15.969], [9.113, 6.525, 18.481], [5.512, 6.454, 16.335], [7.782, 4.37, 16.766], [3.763, 7.342, 14.727], [11.43, 7.472, 15.212], [9.614, 9.733, 14.982], [10.062, 8.115, 14.407], [3.929, 10.28, 18.258], [6.895, 2.883, 16.225], [10.272, 5.672, 16.497], [1.89, 9.048, 13.476], [3.699, 3.242, 16.742], [8.006, 1.333, 16.818], [3.687, 10.079, 15.191], [2.675, 8.495, 15.057], [4.715, 10.326, 16.565], [2.778, 1.821, 16.709], [8.95, 7.014, 14.868], [7.241, 2.81, 14.699]]}, "run_times": ["melt and quench of 2 cells with the learned potential PET-MAD, 64 runs (169 atoms): 2,301 to 7,429 s each on 4 vCPUs (AMD EPYC, Intel Xeon).", "r²SCAN relaxation, 128 runs (169 atoms): 111 to 795 s each on 16 vCPUs (AMD EPYC, Intel Xeon).", "HSE06 single point, 4 runs (169 atoms): 723 to 1,147 s each on 16 vCPUs (AMD EPYC, Intel Xeon)."]}